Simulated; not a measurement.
{"formula": "NaCoZr2F11", "space_group": "C2/m", "property": "lattice thermal conductivity", "of": {"temperature_K": 300}, "method": {"name": "harmonic phonons by finite displacements in r²SCAN+U", "program": "Our DFT code for the forces and phonopy 4.13 for the interpolation, with our own scripts for the force constants and sums", "known_error": "In our tests of r²SCAN, 11 of 136 crystals with a measured structure had an imaginary mode, and in 7 crystals whose lowest mode was at 20i to 73i cm⁻¹, VASP's lay within 9 cm⁻¹ of it."}, "notes": ["Its magnetic state has less symmetry than its space group, as has any distortion that comes with it, which can split modes, and where it makes two kinds of one named point, the softer is listed.", "Wavevectors q are in the reciprocal axes of the conventional cell.", "The remaining notes are on the crystal's structure and ground state.", "In our tests on five chlorides and bromides, the gap in r²SCAN with a U was up to 1.5 eV too narrow. We have tested no fluoride, whose gap may be several eV too narrow.", "r²SCAN+U can choose the wrong magnetic order, or give one to a crystal that really has none."], "caution": "The crystal's structure or ground state is in some doubt; see the notes after the results.", "structure": {"cell": {"a": 9.134, "b": 6.704, "c": 7.792, "beta": 116.32}, "sites": [["Na", "2a", 0, 0, 0], ["Co", "2c", 0, 0, 0.5], ["Zr", "4i", 0.4943, 0, 0.7646], ["F", "2d", 0, 0.5, 0.5], ["F", "4g", 0, 0.328, 0], ["F", "4i", 0.2467, 0, 0.6502], ["F", "4i", 0.2672, 0, 0.1078], ["F", "8j", 0.0167, 0.2039, 0.3109]], "relaxed_in": "r²SCAN+U (U = 2.3 eV on Co)", "starting_structure": "a measured one from the Crystallography Open Database"}, "values": {"conductivity_W_per_m_K": null}, "ground_state": {"method": "r²SCAN+U", "program": "our DFT code", "energy_above_hull_meV_per_atom": 6, "magnetic_order": "antiferromagnetic", "kind_of_order_is_decided_in_this_method": false}, "notes_on_the_results": {"notes": ["No conductivity was calculated, since the Boltzmann equation needs every phonon to be real.", "There are imaginary modes at 8 of the 8 wavevectors that were calculated. The lowest calculated mode is 66i cm⁻¹ at q = (1/2, 1/2, 1/2). It has 94% of its kinetic energy on Na, and moves the atoms mostly along c. Na moves furthest. So the crystal would distort at 0 K, unless zero-point motion prevents it. Heat can make such a structure stable, which harmonic phonons can't show.", "The remaining notes are on the crystal's structure and ground state.", "The magnetic order is undecided, since the lowest states are too close to rank with confidence.", "The gap depends on the order: in r²SCAN+U and on the same k-points, another state, with a net moment of 3.0 μB per formula unit, has a gap that is 0.06 eV narrower."]}, "run_times": {"this_property": ["Our DFT code, r²SCAN+U single point, 226 runs (spin-polarised): from 18 s to 2.0 min (both of those: 30 atoms, 32 k-points) on 16 vCPUs, summing to 3.4 h.", "Our DFT code, PBEsol+U single point, 3 runs (30 atoms, spin-polarised): from 10 s (24 k-points) to 37 s (96 k-points) on 16 vCPUs (AMD EPYC), summing to 61 s.", "Our DFT code, PBEsol+U search for the lowest filling of the orbitals (30 atoms, 6 k-points, spin-polarised, light settings): 2.1 min on 4 vCPUs (AMD EPYC).", "Our DFT code, PBEsol+U relaxation (30 atoms, 24 k-points, spin-polarised, 5 steps): 17 s on 16 vCPUs (AMD EPYC).", "Our DFT code, PBEsol+U single point with band energies, 2 runs (30 atoms, 96 k-points, spin-polarised): 54 s (bands at 115 k-points) and 1.9 min (bands at 78 k-points) on 16 vCPUs.", "Our DFT code, PBEsol+U DFPT permittivity and Born charges with their ground state (30 atoms, 24 k-points, further k-points of its own for the field's response, spin-polarised): 4.9 min on 16 vCPUs (AMD EPYC).", "phonopy, phonon spectrum and thermal properties from given force constants (15 atoms): 9 s on 4 vCPUs (AMD EPYC).", "phonopy, phonon density of states from given force constants (15 atoms): 5 s on 4 vCPUs (AMD EPYC).", "Together these used 57 vCPU-hours."]}}